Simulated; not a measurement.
{"formula": "CuSO4", "space_group": "C2/c", "property": "band gap", "method": {"name": "HSE06, without phonons or spin–orbit coupling", "program": "dft", "known_error": "In our tests on nine magnetic oxides of copper, HSE06's gap was always wider than the measured one, by 1.4 eV on average."}, "notes": ["HSE06's band edges were sought on its k-mesh, at points where the ground state's bands lie at or near their edges, and where its own levels pointed to a narrower gap. So a place that symmetry doesn't fix is usually taken from those bands, and is only rough.", "Excitations within a partly filled d shell can absorb light far below this gap.", "Coordinates of k are in the reciprocal axes of the conventional cell.", "The remaining notes are on the crystal's structure and ground state.", "r²SCAN can choose the wrong magnetic order, or give one to a crystal that really has none."], "values": {"band_gap_eV": 4.19, "gap_type": "indirect", "valence_top_at": "zone-boundary point k = (0.5, 0.5, 0)", "conduction_bottom_at": "near k = (0.49, 0.16, −0.5)", "least_direct_gap_eV": 4.27, "least_direct_gap_at": "zone-boundary point k = (1, 0, −0.5)", "sizes_of_the_largest_moments_within_atomic_spheres_μB": {"Cu": 0.78}}, "measured": ["Measured on CuSO4 (CuSO4 type, Pnma): ordered moment 0.8 μB (for Cu, neutron diffraction).", "Measured on CuSO4 (Pnma): ordered moment 1 μB (powder, for Cu, neutron diffraction)."], "structure": {"cell": {"a": 7.618, "b": 5.432, "c": 7.477, "beta": 97.14}, "sites": [["Cu", "4c", 0.25, 0.25, 0], ["S", "4e", 0, 0.0881, 0.25], ["O", "8f", 0.0219, 0.243, 0.091], ["O", "8f", 0.1623, 0.0637, 0.7871]], "relaxed_in": "r²SCAN", "starting_structure": "a calculated one from the Alexandria database"}, "ground_state": {"method": "r²SCAN", "program": "dft", "energy_above_hull_meV_per_atom": 6, "band_gap_eV": 1.8, "magnetic_order": "antiferromagnetic"}, "notes_on_the_results": {"notes": ["The remaining notes are on the crystal's structure and ground state.", "The crystal lies 6 meV per atom above another structure of this formula, a measured one (COD 9009830) in space group Pnma."]}, "run_times": {"this_property": ["HSE06 single point with band energies (12 atoms, 48 k-points, bands at 8 k-points, spin-polarised): 29 s on 16 vCPUs (AMD EPYC)."]}}